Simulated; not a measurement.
{"formula": "Nb3Br8", "space_group": "R-3m", "property": "the optical frequencies, with the atoms that move in each", "method": {"name": "lattice dynamics at Γ, starting from the crystal as relaxed in HSE06", "program": "our DFT code", "as_run": ["Our DFT code calculated the vibrations at Γ by perturbation theory in HSE06, for the relaxed crystal, in its magnetic order. The force constants come from a coarser k-mesh than usual, on which soft polar vibrations come out too soft."], "in_general": "The harmonic frequencies at the zone centre of the primitive cell are calculated in the ground state's own method and magnetic order, for a metal or an insulator. They leave out the longitudinal shift, anharmonicity and the rest of the zone, so they can't show that a crystal is stable. Against 15 or more crystals' measurements, r²SCAN's and HSE06's highest frequency was typically 2 or 3% off, more if soft. Our DFT code gives the force constants, or VASP the forces on displaced atoms, from which our own scripts take them. The scripts impose the crystal's symmetry and the acoustic sum rule, and find the modes."}, "notes": ["Our DFT code calculated the vibrations at Γ by perturbation theory in HSE06, for the relaxed crystal, in its magnetic order. The force constants come from a coarser k-mesh than usual, on which soft polar vibrations come out too soft."], "caution": "Some of these results are doubtful; see the notes after them.", "values": {"lowest_optical_vibration_at_Γ_in_cm⁻¹": null, "highest_vibration_at_Γ_without_the_longitudinal_shift_in_cm⁻¹": null}, "structure": {"cell": {"a": 7.101, "c": 43.709}, "sites": [["Nb", "18h", 0.1336, 0.8664, 0.4145], ["Br", "6c", 0, 0, 0.2204], ["Br", "6c", 0, 0, 0.3694], ["Br", "18h", 0.1647, 0.8353, 0.9514], ["Br", "18h", 0.1644, 0.8356, 0.5454]], "relaxed_in": "HSE06", "starting_structure": "a measured one from the Crystallography Open Database"}, "notes_on_the_results": {"notes": ["This tool's values are printed only as calculated, and are too unsure to count as results. It has a soft vibration that may be polar, which may need a finer k-mesh than is used for a cell of this size.", "Optical vibrations at Γ in cm⁻¹, each with the element that has the largest share of its kinetic energy: 6 (×2, 69% Br), 13 (70% Br), 64 (×2, 99% Br), 64 (×2, 99% Br), 80 (×2, 90% Br), 81 (×2, 90% Br), 88 (73% Br), 88 (73% Br), 116 (×2, 86% Br), 116 (×2, 86% Br), 116 (97% Br), 117 (97% Br), 120 (100% Br), 121 (100% Br), 130 (×2, 88% Br), 130 (×2, 88% Br), 136 (99% Br), 136 (99% Br), 137 (93% Br), 137 (93% Br), 142 (×2, 93% Br), 142 (×2, 93% Br), 157 (×2, 88% Br), 157 (×2, 88% Br), 163 (×2, 94% Br), 164 (×2, 94% Br), 169 (97% Br), 169 (97% Br), 199 (90% Br), 199 (90% Br), 202 (×2, 56% Nb), 202 (×2, 56% Nb), 218 (72% Nb), 218 (72% Nb), 251 (×2, 79% Nb), 252 (×2, 79% Nb), 282 (×2, 71% Nb), 282 (83% Nb), 283 (×2, 71% Nb), 283 (85% Nb), 308 (63% Nb), 311 (62% Nb). In a polar crystal these are the transverse frequencies.", "The lowest frequency is too near zero to tell whether the crystal would distort, since for such a vibration a real one under 20 cm⁻¹ can't be told from an imaginary one.", "Each element's frequency in cm⁻¹, if one of its atoms moved in every primitive cell, all in step, with the other atoms held, as a root mean square over sites and directions: Nb 224 and Br 145. The root mean square of all the frequencies at Γ, with the three acoustic ones as zero, is 170 cm⁻¹."]}, "run_times": {"this_calculation": ["Our DFT code, HSE06 DFPT Γ-point phonons with their ground state (22 atoms, 16 k-points, spin-polarised): 8.3 h on 32 vCPUs (Intel Xeon)."]}}